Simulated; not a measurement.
{"formula": "C14H18Cl2N2O2Ti", "space_group": "Cc", "property": "Bader charges", "method": {"name": "r²SCAN+rVV10, with Bader's analysis of the density", "program": "our DFT code", "known_error": "In our tests on over 100 crystals, our DFT code's and VASP's mean charges of an element differed by 0.01 e in the median, and by about 0.3 e at most, in perchlorates, where our DFT code's match a calculation with all the electrons."}, "notes": ["Sites are numbered by element in the order of the structure's list, and are given only where an element's atoms differ by 0.05 e or more.", "A Bader charge is not an oxidation state: in a salt it's usually smaller, and in an alloy it also counts how the atoms share the space.", "Our own script averages the atoms' charges, and gives any maximum of the density on a bond between two like atoms of a non-metal or metalloid to those atoms.", "The remaining notes are on the crystal's structure and ground state.", "In a crystal of molecules, the gap in r²SCAN+rVV10 was typically 35 to 45% narrower than by G₀W₀ in our tests."], "caution": "The crystal's structure or ground state is in some doubt; see the notes after the results.", "structure": {"cell": {"a": 6.527, "b": 15.542, "c": 15.896, "beta": 93.69}, "sites": [["N", "4a", 0.008, 0.0411, 0.003], ["N", "4a", 0.0493, 0.0993, 0.1735], ["H", "4a", 0.0634, 0.1054, 0.8042], ["H", "4a", 0.0335, 0.3865, 0.4519], ["H", "4a", 0.0771, 0.4005, 0.9107], ["H", "4a", 0.0303, 0.1434, 0.4487], ["H", "4a", 0.0808, 0.2864, 0.9196], ["H", "4a", 0.0898, 0.3151, 0.1708], ["H", "4a", 0.1834, 0.3518, 0.0042], ["H", "4a", 0.14, 0.3469, 0.7787], ["H", "4a", 0.178, 0.2133, 0.3885], ["H", "4a", 0.195, 0.3548, 0.3154], ["H", "4a", 0.2554, 0.0421, 0.9286], ["H", "4a", 0.1984, 0.1009, 0.3753], ["H", "4a", 0.2404, 0.4577, 0.5662], ["H", "4a", 0.2747, 0.216, 0.0489], ["H", "4a", 0.2757, 0.1982, 0.7494], ["H", "4a", 0.3262, 0.473, 0.7268], ["H", "4a", 0.3342, 0.2061, 0.5321], ["H", "4a", 0.4358, 0.2126, 0.1415], ["Ti", "4a", 0.2257, 0.0041, 0.6098], ["C", "4a", 0.0285, 0.2524, 0.1853], ["C", "4a", 0.0619, 0.3465, 0.954], ["C", "4a", 0.095, 0.0589, 0.9309], ["C", "4a", 0.1226, 0.1781, 0.1581], ["C", "4a", 0.1784, 0.1517, 0.4216], ["C", "4a", 0.1923, 0.4016, 0.4429], ["C", "4a", 0.2829, 0.3834, 0.3683], ["C", "4a", 0.2779, 0.3373, 0.7456], ["C", "4a", 0.3086, 0.4405, 0.5083], ["C", "4a", 0.3085, 0.1789, 0.1071], ["C", "4a", 0.3522, 0.1508, 0.4901], ["C", "4a", 0.353, 0.2556, 0.7294], ["C", "4a", 0.3807, 0.4081, 0.717], ["C", "4a", 0.4879, 0.4044, 0.362], ["O", "4a", 0.3423, 0.0759, 0.5405], ["O", "4a", 0.3656, 0.0952, 0.0877], ["Cl", "4a", 0.4018, 0.0284, 0.7414], ["Cl", "4a", 0.4566, 0.3992, 0.1393]], "relaxed_in": "r²SCAN+rVV10", "starting_structure": "a measured one from the Crystallography Open Database"}, "values": {"mean_charges_e": {"N": -1.36, "H": 0.06, "Ti": 2.22, "C": 0.21, "O": -1.12, "Cl": -0.68}, "charges_of_unlike_sites_e": {"H1": 0.11, "H2": 0.08, "H3": 0.02, "H4": 0.03, "H5": 0.0, "H6": 0.11, "H7": 0.04, "H8": 0.08, "H9": 0.01, "H10": 0.09, "H11": 0.09, "H12": 0.02, "H13": 0.12, "H14": 0.04, "H15": 0.09, "H16": 0.12, "H17": 0.02, "H18": 0.07, "C1": -0.03, "C2": -0.03, "C3": 0.51, "C4": 0.51, "C5": -0.03, "C6": -0.02, "C7": -0.03, "C8": -0.01, "C9": 0.52, "C10": 0.56, "C11": 0.54, "C12": -0.03, "C13": 0.51, "C14": -0.02}, "mean_basin_volumes_Å3": {"N": 12.6, "H": 6.5, "Ti": 7.7, "C": 10.4, "O": 14.3, "Cl": 32.1}}, "ground_state": {"method": "r²SCAN+rVV10", "program": "our DFT code", "energy_above_hull_meV_per_atom": 195, "magnetic_order": "none"}, "notes_on_the_results": {"notes": ["The basins leave out 3% of the cell, where the density is under 0.001 electrons per bohr³.", "The remaining notes are on the crystal's structure and ground state.", "The crystal's relaxation moved far from the starting structure."]}, "run_times": {"this_property": ["Our DFT code, r²SCAN+rVV10 single point with Bader charges (78 atoms, 48 k-points): 2.1 min on 16 vCPUs (Intel Xeon)."]}}